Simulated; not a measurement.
{"formula": "CH3N5OZn", "space_group": "Pbcm", "property": "one free layer's structure and bands, and the energy to peel it off the crystal", "method": {"name": "r²SCAN+rVV10, with HSE06 for the gap that is marked so", "program": "dft", "known_error": "In our tests its exfoliation energies lay within the wide scatter of measurements for three crystals and 35% under the one measurement for a fourth, the gaps of 11 monolayers were on average a fifth narrower than tunnelling spectra give on a substrate (which itself narrows them), and the ionisation energies of three dichalcogenides were within 0.15 eV of the usual values on a substrate, so that with the narrow gaps their affinities came out 0.4 to 0.6 eV too large, while wide-gap BN's ionisation energy was 1.5 eV too small. Those tests were all without HSE06."}, "notes": ["The layers touch through hydrogen atoms and may be held by hydrogen bonds, which hold none of the crystals in our tests.", "X lies along the layer's a, and Y along its b.", "The layer's values leave out spin–orbit coupling.", "The shortest contact between the crystal's layers is N–H.", "The layer was relaxed with about 14 Å of vacuum between its images, keeping its symmetry, and wasn't tested for distortions or unstable vibrations. Its cell is converged to about 0.3% by its stress, with any steps made between relaxations in fixed cells.", "The space group and the ground state are the bulk crystal's, as are the sizes of the errors in the later notes, though their warnings about the method hold for the layer too.", "The remaining notes are on the crystal's structure and ground state.", "The gap in r²SCAN+rVV10 is typically 20 to 30% too narrow, by our tests."], "caution": "Some of these results are doubtful; see the notes after them.", "values": {"exfoliation_energy_meV_per_Å2": 30.3, "exfoliation_energy_meV_per_atom": 46, "layer_band_gap_eV": 4.0, "layer_gap_is_direct": null, "layer_least_direct_gap_eV": 4.0, "layer_least_direct_gap_at": "Γ", "layer_band_gap_hse06_eV": 4.57, "layer_ionisation_energy_eV": 5.16, "layer_electron_affinity_eV": 1.17, "layer_magnetic_order": "none", "layer_thickness_between_outermost_nuclei_Å": 7.11, "layer_strain_when_freed_percent": {"least": -1.8, "greatest": -1.1}, "layer_spacing_in_the_crystal_Å": 6.25, "shortest_contact_between_layers_Å": 2.13}, "structure": {"free_layer": {"layer_group_in_its_standard_setting": "pbma", "cell": {"a": 6.392, "b": 10.232, "gamma": 90.0}, "columns": ["element", "x", "y", "height_Å"], "atoms": [["Zn", 0.25, 0.2948, -1.583], ["Zn", 0.75, 0.2052, -1.583], ["Zn", 0.25, 0.7948, 1.583], ["Zn", 0.75, 0.7052, 1.583], ["C", 0.25, 0.0297, -0.289], ["C", 0.75, 0.4703, -0.289], ["C", 0.25, 0.5297, 0.289], ["C", 0.75, 0.9703, 0.289], ["O", 0.0, 0.25, -2.597], ["O", 0.5, 0.25, -2.597], ["O", 0.0, 0.75, 2.597], ["O", 0.5, 0.75, 2.597], ["N", 0.25, 0.5749, -1.83], ["N", 0.75, 0.9251, -1.83], ["N", 0.25, 0.966, -1.452], ["N", 0.75, 0.534, -1.452], ["N", 0.25, 0.683, -1.197], ["N", 0.75, 0.817, -1.197], ["N", 0.25, 0.4749, -0.932], ["N", 0.75, 0.0251, -0.932], ["N", 0.25, 0.1602, -0.147], ["N", 0.75, 0.3398, -0.147], ["N", 0.25, 0.6602, 0.147], ["N", 0.75, 0.8398, 0.147], ["N", 0.25, 0.9749, 0.932], ["N", 0.75, 0.5251, 0.932], ["N", 0.25, 0.183, 1.197], ["N", 0.75, 0.317, 1.197], ["N", 0.25, 0.466, 1.452], ["N", 0.75, 0.034, 1.452], ["N", 0.25, 0.0749, 1.83], ["N", 0.75, 0.4251, 1.83], ["H", 0.0, 0.25, -3.554], ["H", 0.5, 0.25, -3.554], ["H", 0.25, 0.0184, -2.3], ["H", 0.75, 0.4816, -2.3], ["H", 0.25, 0.8663, -1.498], ["H", 0.75, 0.6337, -1.498], ["H", 0.25, 0.3663, 1.498], ["H", 0.75, 0.1337, 1.498], ["H", 0.25, 0.5184, 2.3], ["H", 0.75, 0.9816, 2.3], ["H", 0.0, 0.75, 3.554], ["H", 0.5, 0.75, 3.554]], "relaxed_in": "r²SCAN+rVV10"}, "bulk_crystal": {"cell": {"a": 6.252, "b": 10.347, "c": 6.512}, "sites": [["Zn", "4d", 0.25, 0.2135, 0.25], ["C", "4d", 0.0489, 0.4753, 0.25], ["O", "4c", 0.4008, 0.25, 0], ["N", "4d", 0.0192, 0.3467, 0.25], ["N", "4d", 0.1441, 0.0333, 0.25], ["N", "4d", 0.1959, 0.828, 0.25], ["N", "4d", 0.2372, 0.5357, 0.25], ["N", "4d", 0.2912, 0.9378, 0.25], ["H", "4c", 0.5545, 0.25, 0], ["H", "4d", 0.2415, 0.6337, 0.25], ["H", "4d", 0.3769, 0.4854, 0.25]], "relaxed_in": "r²SCAN+rVV10", "starting_structure": "a measured one from the Crystallography Open Database"}}, "ground_state": {"method": "r²SCAN+rVV10", "program": "dft", "energy_above_hull_meV_per_atom": 152, "magnetic_order": "none"}, "notes_on_the_results": {"notes": ["The layer's gap comes out indirect, with its valence top at Y and its conduction bottom at Γ, but by under 0.1 eV, too little for the method to settle.", "In HSE06, by the DFT code, at the same positions and without spin–orbit coupling, the layer's gap is 4.57 eV, direct or nearly so. The crystal's gap in HSE06 is 4.89 eV.", "The lowest empty level lies so near the vacuum's that it may be a diffuse state, which spreads out from the layer's faces. Its depth, and so the gap and the affinity, can depend much on the functional."]}, "run_times": {"this_property": ["r²SCAN+rVV10 single point, 8 runs (44 atoms): from 8 s (60 k-points) to 14 s (12 k-points, cell with vacuum) on 16 vCPUs, summing to 88 s.", "r²SCAN+rVV10 relaxation in a fixed cell, 5 runs (44 atoms): from 19 s (12 k-points, cell with vacuum, 8 steps) to 32 s (60 k-points, 14 steps) on 16 vCPUs (AMD EPYC), summing to 2.2 min.", "r²SCAN+rVV10 single point with band energies, 2 runs (44 atoms, 12 k-points, cell with vacuum): 34 s (bands at 18 k-points) and 46 s (bands at 35 k-points) on 16 vCPUs (AMD EPYC).", "HSE06 single point with band energies (44 atoms, 4 k-points, bands at 1 k-point, cell with vacuum): 40 s on 32 vCPUs (AMD EPYC).", "HSE06 single point with band energies (44 atoms, 18 k-points, bands at 1 k-point): 21 s on 16 vCPUs (AMD EPYC).", "Together these used 1.8 vCPU-hours."]}}